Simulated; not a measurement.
{"formula": "Sr3Pt7Zn2", "space_group": "R-3m", "property": "optical response and colour of a metal", "method": {"name": "r²SCAN", "program": "dft", "known_error": "In our tests on 21 metals, its reflectance near 633 nm missed the measured one by 4 percentage points in the median, but by 19 to 28 in copper, TiN and AuAl₂, and in an earlier test by 38 in VN."}, "notes": ["The spectrum is that of independent particles, without local fields or spin–orbit coupling. The free electrons' damping isn't calculated, but taken as 0.1 eV. The transitions between bands are smeared by 0.1 eV, and their lifetimes, which would smooth peaks and dips, are left out.", "A reflectance is a flat surface's at normal incidence, and the colour is that of its mirror reflection in daylight. They and ε are means over polarisations. The film is free-standing and has that mean ε, and the sunlight is AM1.5G. The sphere is far smaller than the wavelength, and a value for a range is a mean over photon energy.", "The lowest plasmon is taken as the first energy at which ε₁ rises through zero with an ε₂ under 2, or under 5 if that zero is sharp. The strongest peak of energy loss can lie far higher. Over 8 eV ε₁ often grazes zero, so the plasmon can be many eV wide, and another zero could have counted. Its energy hasn't been tested against measurement."], "structure": {"cell": {"a": 5.563, "c": 25.611}, "sites": [["Sr", "3a", 0, 0, 0], ["Sr", "6c", 0, 0, 0.1409], ["Pt", "3b", 0, 0, 0.5], ["Pt", "18h", 0.1661, 0.8339, 0.2546], ["Zn", "6c", 0, 0, 0.3335]], "relaxed_in": "r²SCAN", "starting_structure": "a calculated one from the Alexandria database"}, "values": {"unscreened_plasma_energy_of_free_electrons_eV": 3.13, "least_unscreened_plasma_energy_over_polarisations_eV": 2.42, "polarisation_of_plasmon_and_onset": "across c", "lowest_plasmon_eV": 11.87, "interband_onset_eV": null, "reflectance_percent": {"450 nm": 55, "550 nm": 57, "633 nm": 60, "650 nm": 60}, "permittivity_at_633_nm": {"ε1": -5.4, "ε2": 23}, "interband_ε2": {"0.5 eV": 59, "0.75 eV": 41, "1 eV": 34, "1.25 eV": 29, "1.5 eV": 34, "2 eV": 22, "3 eV": 11, "5 eV": 5.2}, "plasmonic_quality_−ε1/ε2_at_633_nm": 0.24, "colour_CIELAB": {"L*": 81, "a*": 1, "b*": 3, "C*": 3}, "sunlight_absorbed_by_an_opaque_piece_percent": 41, "daylight_through_a_10_nm_film_percent": 24, "width_of_hyperbolic_range_eV": 0.0, "absorption_of_a_small_sphere_in_water_um2_per_um3": {"400 to 700 nm": 18, "700 to 1350 nm": 4.7}, "mean_interband_ε2_from_800_to_2500_nm": 38}, "ground_state": {"method": "r²SCAN", "program": "dft", "energy_above_hull_meV_per_atom": 6, "magnetic_order": "none"}, "notes_on_the_results": {"notes": ["The free electrons' plasma energy is 3.13 eV (3.4 across c and 2.4 along c). The plasmon is given for light polarised across c, where the crystal conducts best. That polarisation's ε₁ first rises through zero at 0.72 eV, but with an ε₂ of 39 that is too damped to count as a plasmon. The lowest zero that is sharp, or has little loss, is the plasmon at 11.87 eV.", "For light polarised across c, the ε₂ of the transitions between bands is already over 1 at 0.3 eV, the lowest energy that is looked at, so no onset is given. A clear window, in which it stays under 1 just above the plasmon, is looked for only where the plasmon lies under 5 eV.", "At 633 nm, depending on the polarisation, it reflects 57% across c and 66% along c, a contrast of 9 points.", "The absorption of a small sphere of it in water has no strong, clear peak between 0.5 and 5 eV, but rises to 73 μm² per μm³ by 5 eV. The sphere's plasmon needs ε₁ near −3.5 and a small ε₂.", "From 5.67 eV to 7.93 eV, ε₁ is negative for one polarisation and positive for another, and that is the widest of several such stretches. But to count as hyperbolic it has to be larger in size than ε₂ in both, and no such range is 0.05 eV wide. Within that stretch it comes nearest at 7.72 eV, where ε is 0.80 + 4.4i across c and −0.28 + 3.1i along c."]}, "run_times": {"this_property": ["r²SCAN single point with independent-particle optics (12 atoms, 256 k-points, 208 bands, k·p interpolation between the k-points): 2.3 min on 4 vCPUs (AMD EPYC)."]}}